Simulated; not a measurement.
{"formula": "LaCu4", "space_group": "I-4m2", "property": "electric field gradients and quadrupole couplings", "method": {"name": "r²SCAN", "program": "dft", "known_error": "In our tests on 74 crystals, 83 quadrupole couplings of various elements lay typically 10% from the measured ones, and within 25% four times in five, though small ones can be far off."}, "notes": ["The gradients are for atoms at rest. Vzz is the tensor's principal value of largest size. A coupling is the size of eQVzz/h, for the isotope's tabulated quadrupole moment Q (Stone, IAEA, INDC(NDS)-0833, 2021). A site's number counts its element's sites in the structure's order."], "caution": "Some of these results are doubtful; see the notes after them.", "structure": {"cell": {"a": 8.851, "c": 19.038}, "sites": [["La", "2a", 0, 0, 0], ["La", "4e", 0, 0, 0.2061], ["La", "4f", 0, 0.5, 0.0508], ["La", "8i", 0.2449, 0, 0.3742], ["Cu", "8g", 0.2461, 0.2461, 0], ["Cu", "8h", 0.2444, 0.7444, 0.25], ["Cu", "8i", 0.156, 0, 0.5411], ["Cu", "8i", 0.2577, 0, 0.6692], ["Cu", "8i", 0.2813, 0, 0.0814], ["Cu", "8i", 0.3433, 0, 0.2103], ["Cu", "8i", 0.3573, 0, 0.794], ["Cu", "16j", 0.1633, 0.2367, 0.1214]], "relaxed_in": "r²SCAN", "starting_structure": "a measured one from the Crystallography Open Database"}, "values": {"sites": {"La1": {"Vzz_1e21_V_per_m2": 7.02, "asymmetry": 0.0, "isotope": "139La", "quadrupole_coupling_size_MHz": 35.0, "highest_NQR_line_MHz": 7.49}, "La2": {"Vzz_1e21_V_per_m2": 12.7, "asymmetry": 0.55, "isotope": "139La", "quadrupole_coupling_size_MHz": 63.4, "highest_NQR_line_MHz": 13.2}, "La3": {"Vzz_1e21_V_per_m2": 2.43, "asymmetry": 0.21, "isotope": "139La", "quadrupole_coupling_size_MHz": 12.1, "highest_NQR_line_MHz": 2.58}, "La4": {"Vzz_1e21_V_per_m2": 7.78, "asymmetry": 0.25, "isotope": "139La", "quadrupole_coupling_size_MHz": 38.7, "highest_NQR_line_MHz": 8.25}, "Cu1": {"Vzz_1e21_V_per_m2": -3.4, "asymmetry": 0.92, "Vzz_axis": "at 22° to its shortest bond (to Cu)", "isotope": "63Cu", "quadrupole_coupling_size_MHz": 18.1, "highest_NQR_line_MHz": 10.2}, "Cu2": {"Vzz_1e21_V_per_m2": 4.42, "asymmetry": 0.55, "Vzz_axis": "at 72° to its shortest bond (to Cu)", "isotope": "63Cu", "quadrupole_coupling_size_MHz": 23.5, "highest_NQR_line_MHz": 12.3}, "Cu3": {"Vzz_1e21_V_per_m2": 4.69, "asymmetry": 0.1, "Vzz_axis": "at 86° to its shortest bond (to Cu)", "isotope": "63Cu", "quadrupole_coupling_size_MHz": 25.0, "highest_NQR_line_MHz": 12.5}, "Cu4": {"Vzz_1e21_V_per_m2": 3.97, "asymmetry": 0.09, "Vzz_axis": "at 78° to its shortest bond (to Cu)", "isotope": "63Cu", "quadrupole_coupling_size_MHz": 21.1, "highest_NQR_line_MHz": 10.6}, "Cu5": {"Vzz_1e21_V_per_m2": 5.26, "asymmetry": 0.87, "Vzz_axis": "at 70° to its shortest bond (to Cu)", "isotope": "63Cu", "quadrupole_coupling_size_MHz": 28.0, "highest_NQR_line_MHz": 15.7}, "Cu6": {"Vzz_1e21_V_per_m2": 4.16, "asymmetry": 0.48, "Vzz_axis": "at 85° to its shortest bond (to Cu)", "isotope": "63Cu", "quadrupole_coupling_size_MHz": 22.1, "highest_NQR_line_MHz": 11.5}, "Cu7": {"Vzz_1e21_V_per_m2": 2.85, "asymmetry": 0.19, "Vzz_axis": "at 87° to its shortest bond (to Cu)", "isotope": "63Cu", "quadrupole_coupling_size_MHz": 15.1, "highest_NQR_line_MHz": 7.62}, "Cu8": {"Vzz_1e21_V_per_m2": -4.86, "asymmetry": 0.26, "Vzz_axis": "at 17° to its shortest bond (to Cu)", "isotope": "63Cu", "quadrupole_coupling_size_MHz": 25.9, "highest_NQR_line_MHz": 13.1}}}, "ground_state": {"method": "r²SCAN", "program": "dft", "energy_above_hull_meV_per_atom": 8, "magnetic_order": "none"}, "notes_on_the_results": {"notes": ["By Löwdin's projections, Cu3's d orbitals hold 9.75 electrons, and dxy + dx²−y² − (dxz + dyz)/2 − dz² is 0.00, with z along the axis of Vzz; Cu5's d orbitals hold 9.74 electrons, and dxy + dx²−y² − (dxz + dyz)/2 − dz² is +0.01, with z along the axis of Vzz; Cu8's d orbitals hold 9.74 electrons, and dxy + dx²−y² − (dxz + dyz)/2 − dz² is +0.01, with z along the axis of Vzz. These counts move charge from anions to cations, so they compare only between sites with like neighbours, and to about 0.03 electron. A positive imbalance makes Vzz more positive, but uneven p orbitals, which aren't counted, often outweigh it.", "At La1, La2, La3 and La4, a coarser mesh of k-points may change the gradient by up to a quarter, or by 0.04 × 10²¹ V/m² where it is small.", "Where the asymmetry is near 1, Vzz's sign and axis say little."]}, "run_times": {"this_property": ["r²SCAN single point with electric field gradients, 2 runs (45 atoms): 88 s (147 k-points) and 1.8 min (75 k-points) on 16 vCPUs.", "r²SCAN single point (45 atoms, 147 k-points): 3.4 min on 16 vCPUs (AMD EPYC).", "Together these used 1.8 vCPU-hours."]}}